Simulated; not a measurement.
{"formula": "Ca2Mn(AsO4)2·2H2O", "space_group": "P2_1/c", "property": "altermagnetism and spin splitting", "method": {"name": "r²SCAN+U (U = 1.7 eV on Mn)", "program": "dft", "known_error": "Its classing of a given order agreed with a second analysis for all 137 antiferromagnets in our tests, so it is as sure as the calculated order and structure."}, "notes": ["In the calculated order, spins are opposed in all of the Mn–Mn pairs at 5.69 Å and in none at 5.89 Å. The real crystal's pattern can be another.", "The remaining notes are on the crystal's structure and ground state.", "In our tests on oxides of divalent Mn or Ni, the gap in r²SCAN with a U was mostly too narrow, by up to 1.8 eV.", "r²SCAN+U can choose the wrong magnetic order, or give one to a crystal that really has none."], "values": {"is_altermagnet": false, "largest_spin_moment_within_a_sphere_μB": 4.25, "best_other_order_less_best_altermagnet_meV_per_magnetic_atom": -1.9}, "structure": {"cell": {"a": 5.887, "b": 12.954, "c": 5.689, "beta": 108.2}, "sites": [["Ca", "4e", 0.4314, 0.1187, 0.7536], ["Mn", "2a", 0, 0, 0], ["H", "4e", 0.1067, 0.2111, 0.994], ["H", "4e", 0.3141, 0.1564, 0.1928], ["As", "4e", 0.2241, 0.622, 0.0746], ["O", "4e", 0.0492, 0.1731, 0.4988], ["O", "4e", 0.1963, 0.1435, 0.0283], ["O", "4e", 0.2461, 0.5357, 0.8563], ["O", "4e", 0.2905, 0.5559, 0.3468], ["O", "4e", 0.4446, 0.7075, 0.0801]], "relaxed_in": "r²SCAN+U (U = 1.7 eV on Mn)", "starting_structure": "a calculated one from the Materials Project"}, "ground_state": {"method": "r²SCAN+U", "program": "dft", "energy_above_hull_meV_per_atom": 0, "magnetic_order": "antiferromagnetic"}, "notes_on_the_results": {"notes": ["It isn't an altermagnet, since a translation takes one spin's atoms to the other's, which makes the two spins' bands the same at every k-point. Of the orders that were searched, the best altermagnet lies 1.9 meV per Mn higher."]}}